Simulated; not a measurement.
{"series": "A free film of polar orthorhombic (Pca2₁) Hf0.5Zr0.5O2 with (101) faces, 8 layers of cations thick, at its crystal's own lattice, with n × (O added as a peroxide) on each face of the cell", "what_changes": "the number n", "about": "These values are gathered from the members' own records, and the series may have further members that aren't given here. A pair of members is compared in the methods that have both. The methods disagree on it if two put it in opposite orders, each by more than any stated margin, and it's otherwise too close to tell if one is within that margin. Signs are counted likewise. A percentage is null where the mean size is within the margin. Agreement between methods doesn't show that they're right.", "quantities": [{"quantity": "the film's energy over the compound's usual crystal, against free O2 at 0 K, in meV per cation", "methods_and_checks": ["Single points, in VASP unless another code is named, on r²SCAN+rVV10 structures that the learned potential PET-MAD searched, at 0 K with static nuclei. One-shot HSE06 is HSE06's energy and levels on r²SCAN+rVV10's orbitals, without self-consistency. It hasn't been checked against measurements. A search with twice the effort, from another seed, found a lower form, by over 0.02 J/m², in 3 of 34 films with an ending or moved ions that keep their phase. The largest gain was 0.09 J/m², or 8% of their mean surface energy. The records give the forms so found, but a film with no such start may have missed as much."], "members": [{"member": "n = 1", "note": "A film that we count as having left this phase is 0.05 J/m² lower in r²SCAN+rVV10. Its faces have over 11 μC/cm² of uncancelled charge. It may be partway to the tetragonal (P4₂/nmc) phase, whose crystal, turned and evenly strained, fits its middle better than its own does: the atoms are a root-mean-square 0.27 Å off, against 0.31. The bare film that its change counts from is only metastable, 0.21 J/m² over one that has left the phase, in r²SCAN+rVV10.", "r²SCAN+rVV10": 621.4, "r²SCAN": 578.1, "PBEsol": 523.2, "LDA": 531.9, "one-shot HSE06": 562.2, "HSE06": 559.0}, {"member": "n = 3", "note": "Its faces have over 11 μC/cm² of uncancelled charge. The bare film that its change counts from is only metastable, 0.21 J/m² over one that has left the phase, in r²SCAN+rVV10.", "r²SCAN+rVV10": 744.4, "r²SCAN": 722.6, "PBEsol": 644.2, "LDA": 600.1, "one-shot HSE06": 747.7}], "agreement": {"margin": 3.0, "all methods": {"on_each_member's_sign": {"agree": 2, "disagree": 0}, "on_each_pair's_order": {"agree": 1, "disagree": 0}}, "r²SCAN against r²SCAN+rVV10": {"on_each_member's_sign": {"agree": 2, "disagree": 0}, "on_each_pair's_order": {"agree": 1, "disagree": 0}, "mean_difference": -32.5, "mean_absolute_difference_as_percent_of_the_mean_size": 4.8, "mean_absolute_difference_in_changes_between_members_as_percent_of_their_mean_size": 17.5}, "PBEsol against r²SCAN+rVV10": {"on_each_member's_sign": {"agree": 2, "disagree": 0}, "on_each_pair's_order": {"agree": 1, "disagree": 0}, "mean_difference": -99.2, "mean_absolute_difference_as_percent_of_the_mean_size": 14.5, "mean_absolute_difference_in_changes_between_members_as_percent_of_their_mean_size": 1.6}, "LDA against r²SCAN+rVV10": {"on_each_member's_sign": {"agree": 2, "disagree": 0}, "on_each_pair's_order": {"agree": 1, "disagree": 0}, "mean_difference": -117.0, "mean_absolute_difference_as_percent_of_the_mean_size": 17.1, "mean_absolute_difference_in_changes_between_members_as_percent_of_their_mean_size": 44.6}, "one-shot HSE06 against r²SCAN+rVV10": {"on_each_member's_sign": {"agree": 2, "disagree": 0}, "on_each_pair's_order": {"agree": 1, "disagree": 0}, "mean_difference": -27.9, "mean_absolute_difference_as_percent_of_the_mean_size": 4.6, "mean_absolute_difference_in_changes_between_members_as_percent_of_their_mean_size": 50.8}}}, {"quantity": "the film's gap, in eV", "methods_and_checks": ["Single points, in VASP unless another code is named, on r²SCAN+rVV10 structures that the learned potential PET-MAD searched, at 0 K with static nuclei. One-shot HSE06 is HSE06's energy and levels on r²SCAN+rVV10's orbitals, without self-consistency. The crystals' ionisation energies in HSE06, one-shot or self-consistent, against 9 from photoemission on oxides and GaN: 7% off on average (our mark is 10%), and 3 are too large in size; the changes between them are 71% off (mark 50%), and 24 of 27 go the right way. This missed our marks. A search with twice the effort, from another seed, found a lower form, by over 0.02 J/m², in 3 of 34 films with an ending or moved ions that keep their phase. The largest gain was 0.09 J/m², or 8% of their mean surface energy. The records give the forms so found, but a film with no such start may have missed as much. One-shot gaps are wider than self-consistent ones by 10% in TiO2, 32% in CeO2, and within 5% of them in our other compounds that had both."], "members": [{"member": "n = 1", "note": "A film that we count as having left this phase is 0.05 J/m² lower in r²SCAN+rVV10. Its faces have over 11 μC/cm² of uncancelled charge. It may be partway to the tetragonal (P4₂/nmc) phase, whose crystal, turned and evenly strained, fits its middle better than its own does: the atoms are a root-mean-square 0.27 Å off, against 0.31. The bare film that its change counts from is only metastable, 0.21 J/m² over one that has left the phase, in r²SCAN+rVV10.", "r²SCAN+rVV10": 2.38, "one-shot HSE06": 3.74, "HSE06": 3.51}, {"member": "n = 3", "note": "Its faces have over 11 μC/cm² of uncancelled charge. The bare film that its change counts from is only metastable, 0.21 J/m² over one that has left the phase, in r²SCAN+rVV10.", "r²SCAN+rVV10": 1.94, "one-shot HSE06": 3.37}], "agreement": {"margin": 0.05, "all methods": {"on_each_member's_sign": {"agree": 2, "disagree": 0}, "on_each_pair's_order": {"agree": 1, "disagree": 0}}, "one-shot HSE06 against r²SCAN+rVV10": {"on_each_member's_sign": {"agree": 2, "disagree": 0}, "on_each_pair's_order": {"agree": 1, "disagree": 0}, "mean_difference": 1.4, "mean_absolute_difference_as_percent_of_the_mean_size": 64.6, "mean_absolute_difference_in_changes_between_members_as_percent_of_their_mean_size": 15.9}}}, {"quantity": "the energy of the change from the bare film, against free O2 at 0 K, in eV for each (O added as a peroxide)", "methods_and_checks": ["Single points, in VASP unless another code is named, on r²SCAN+rVV10 structures that the learned potential PET-MAD searched, at 0 K with static nuclei. One-shot HSE06 is HSE06's energy and levels on r²SCAN+rVV10's orbitals, without self-consistency. It hasn't been checked against measurements. A search with twice the effort, from another seed, found a lower form, by over 0.02 J/m², in 3 of 34 films with an ending or moved ions that keep their phase. The largest gain was 0.09 J/m², or 8% of their mean surface energy. The records give the forms so found, but a film with no such start may have missed as much."], "members": [{"member": "n = 1", "note": "A film that we count as having left this phase is 0.05 J/m² lower in r²SCAN+rVV10. Its faces have over 11 μC/cm² of uncancelled charge. It may be partway to the tetragonal (P4₂/nmc) phase, whose crystal, turned and evenly strained, fits its middle better than its own does: the atoms are a root-mean-square 0.27 Å off, against 0.31. The bare film that its change counts from is only metastable, 0.21 J/m² over one that has left the phase, in r²SCAN+rVV10.", "r²SCAN+rVV10": -0.408, "r²SCAN": -0.293, "PBEsol": -0.464, "LDA": -0.813, "one-shot HSE06": -0.173, "HSE06": -0.185}, {"member": "n = 3", "note": "Its faces have over 11 μC/cm² of uncancelled charge. The bare film that its change counts from is only metastable, 0.21 J/m² over one that has left the phase, in r²SCAN+rVV10.", "r²SCAN+rVV10": 0.192, "r²SCAN": 0.287, "PBEsol": 0.168, "LDA": -0.089, "one-shot HSE06": 0.437}], "agreement": {"margin": 0.03, "all methods": {"on_each_member's_sign": {"agree": 1, "disagree": 1}, "on_each_pair's_order": {"agree": 1, "disagree": 0}}, "r²SCAN against r²SCAN+rVV10": {"on_each_member's_sign": {"agree": 2, "disagree": 0}, "on_each_pair's_order": {"agree": 1, "disagree": 0}, "mean_difference": 0.105, "mean_absolute_difference_as_percent_of_the_mean_size": 35.0, "mean_absolute_difference_in_changes_between_members_as_percent_of_their_mean_size": 3.3}, "PBEsol against r²SCAN+rVV10": {"on_each_member's_sign": {"agree": 2, "disagree": 0}, "on_each_pair's_order": {"agree": 1, "disagree": 0}, "mean_difference": -0.04, "mean_absolute_difference_as_percent_of_the_mean_size": 13.3, "mean_absolute_difference_in_changes_between_members_as_percent_of_their_mean_size": 5.3}, "LDA against r²SCAN+rVV10": {"on_each_member's_sign": {"agree": 1, "disagree": 1}, "on_each_pair's_order": {"agree": 1, "disagree": 0}, "mean_difference": -0.343, "mean_absolute_difference_as_percent_of_the_mean_size": 114.3, "mean_absolute_difference_in_changes_between_members_as_percent_of_their_mean_size": 20.7}, "one-shot HSE06 against r²SCAN+rVV10": {"on_each_member's_sign": {"agree": 2, "disagree": 0}, "on_each_pair's_order": {"agree": 1, "disagree": 0}, "mean_difference": 0.24, "mean_absolute_difference_as_percent_of_the_mean_size": 80.0, "mean_absolute_difference_in_changes_between_members_as_percent_of_their_mean_size": 1.7}}}, {"quantity": "the vacuum's level beside the polarisation's negative face, over that beside its positive one, in eV", "methods_and_checks": ["Single points, in VASP unless another code is named, on r²SCAN+rVV10 structures that the learned potential PET-MAD searched, at 0 K with static nuclei. One-shot HSE06 is HSE06's energy and levels on r²SCAN+rVV10's orbitals, without self-consistency. It hasn't been checked against measurements. A search with twice the effort, from another seed, found a lower form, by over 0.02 J/m², in 3 of 34 films with an ending or moved ions that keep their phase. The largest gain was 0.09 J/m², or 8% of their mean surface energy. The records give the forms so found, but a film with no such start may have missed as much."], "members": [{"member": "n = 1", "note": "A film that we count as having left this phase is 0.05 J/m² lower in r²SCAN+rVV10. Its faces have over 11 μC/cm² of uncancelled charge. It may be partway to the tetragonal (P4₂/nmc) phase, whose crystal, turned and evenly strained, fits its middle better than its own does: the atoms are a root-mean-square 0.27 Å off, against 0.31. The bare film that its change counts from is only metastable, 0.21 J/m² over one that has left the phase, in r²SCAN+rVV10.", "r²SCAN+rVV10": 2.21, "r²SCAN": 2.22, "PBEsol": 2.07, "LDA": 2.05}, {"member": "n = 3", "note": "Its faces have over 11 μC/cm² of uncancelled charge. The bare film that its change counts from is only metastable, 0.21 J/m² over one that has left the phase, in r²SCAN+rVV10.", "r²SCAN+rVV10": 1.91, "r²SCAN": 1.91, "PBEsol": 1.77, "LDA": 1.77}], "agreement": {"margin": 0.05, "all methods": {"on_each_member's_sign": {"agree": 2, "disagree": 0}, "on_each_pair's_order": {"agree": 1, "disagree": 0}}, "r²SCAN against r²SCAN+rVV10": {"on_each_member's_sign": {"agree": 2, "disagree": 0}, "on_each_pair's_order": {"agree": 1, "disagree": 0}, "mean_difference": 0.005, "mean_absolute_difference_as_percent_of_the_mean_size": 0.2, "mean_absolute_difference_in_changes_between_members_as_percent_of_their_mean_size": 3.3}, "PBEsol against r²SCAN+rVV10": {"on_each_member's_sign": {"agree": 2, "disagree": 0}, "on_each_pair's_order": {"agree": 1, "disagree": 0}, "mean_difference": -0.14, "mean_absolute_difference_as_percent_of_the_mean_size": 6.8, "mean_absolute_difference_in_changes_between_members_as_percent_of_their_mean_size": 0.0}, "LDA against r²SCAN+rVV10": {"on_each_member's_sign": {"agree": 2, "disagree": 0}, "on_each_pair's_order": {"agree": 1, "disagree": 0}, "mean_difference": -0.15, "mean_absolute_difference_as_percent_of_the_mean_size": 7.3, "mean_absolute_difference_in_changes_between_members_as_percent_of_their_mean_size": 6.7}}}, {"quantity": "the polar shift in the film's middle, as a percentage of the crystal's", "methods_and_checks": ["Single points, in VASP unless another code is named, on r²SCAN+rVV10 structures that the learned potential PET-MAD searched, at 0 K with static nuclei. One-shot HSE06 is HSE06's energy and levels on r²SCAN+rVV10's orbitals, without self-consistency. It hasn't been checked against measurements. A search with twice the effort, from another seed, found a lower form, by over 0.02 J/m², in 3 of 34 films with an ending or moved ions that keep their phase. The largest gain was 0.09 J/m², or 8% of their mean surface energy. The records give the forms so found, but a film with no such start may have missed as much."], "members": [{"member": "n = 1", "note": "A film that we count as having left this phase is 0.05 J/m² lower in r²SCAN+rVV10. Its faces have over 11 μC/cm² of uncancelled charge. It may be partway to the tetragonal (P4₂/nmc) phase, whose crystal, turned and evenly strained, fits its middle better than its own does: the atoms are a root-mean-square 0.27 Å off, against 0.31. The bare film that its change counts from is only metastable, 0.21 J/m² over one that has left the phase, in r²SCAN+rVV10.", "r²SCAN+rVV10": 35.0}, {"member": "n = 3", "note": "Its faces have over 11 μC/cm² of uncancelled charge. The bare film that its change counts from is only metastable, 0.21 J/m² over one that has left the phase, in r²SCAN+rVV10.", "r²SCAN+rVV10": 56.0}]}]}